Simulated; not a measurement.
{"material": "P6₃/m Ti₃Se₄(10-10) on Pm-3m CuAu₃(110)", "family": "joints between two conductors", "design": {"substrate": "CuAu3", "film": "Ti3Se4", "fit": 1}, "method": "One abrupt interface between two stoichiometric slabs in vacuum, at 0 K, with the film strained to the substrate. Indices are on the axes of each space group's standard setting. Each crystal was relaxed beforehand in r²SCAN+rVV10 in VASP. The learned potential PET-MAD ranked its faces and endings, and with D3 chose the arrangement, and but for magnetic metals and some other magnets set the film's thinning and inner displacements and each slab's far face, which DFT holds as they are. r²SCAN+rVV10 in our DFT code (PAW, 480 eV, dipole correction) relaxed up to 6 Å on each side of the interface, and the same atoms of each slab alone, for up to three pairs of endings. The values are those of the pair with the highest work of separation less the cost of its two cuts, which is the potential's less what the bare slabs gain in DFT.", "check_against_measurements": {"summary": "The works were compared with published values for 30 pairs. The 6 pairs of solid elements, whose values rest on estimated surface energies, were 0.27 J/m² off (root mean square), but the 24 of a metal on a carbide, nitride or boride, mostly measured as liquid drops and then raised by 28% (the median by which the solid metals' calculated surface energies exceed their liquids' measured surface tensions), were 1.3 J/m² too high on average, and their differences hardly beat predicting none (1.15 against 1.26 J/m²). The work functions of 41 faces, nearly all of elements, were 0.31 eV off, and 0.11 eV too low on average. Works between other compounds, and the distance, are unchecked. About a fifth of the library was added after this comparison: most of its magnets, ordered alloys and semimetals, every crystal of over 24 atoms, and those with Pr, Nd or a noble gas.", "properties": {"work of separation": {"bar": "missed, with an error in a change of 1.18 J/m², against a bar of 0.45 and 1.44 for predicting no change", "least_change_taken_as_resolved": "1.45 J/m²"}, "contact potential": {"bar": "missed, with an error in a change of 0.41 eV, against a bar of 0.30 and 0.82 for predicting no change", "least_change_taken_as_resolved": "0.45 eV"}}}, "warnings": ["Nothing tests how far the two crystals would react in time, or whether this interface could be grown. Other faces, endings or oxygen contents can give very different values."], "substrate": {"formula": "CuAu3", "space_group": "Pm-3m", "lattice_lengths_A": [3.999, 3.999, 3.999], "face": "(110)", "cells_in_the_ending": 1, "outer_planes_before_relaxing": "Au₂, CuAu at 1.4 Å, Au₂ at 2.8 Å", "on_the_relaxed_bare_face": "each element's outermost atom lies at a depth of 0.0 Å for Au and 1.3 Å for Cu", "bare_work_function_eV": 5.09}, "film": {"formula": "Ti3Se4", "space_group": "P6_3/m", "lattice_lengths_A": [9.857, 9.857, 3.568], "face": "(10-10)", "cells_in_the_ending": 1, "outer_planes_before_relaxing": "Ti, Se at 0.7 Å, Se at 1.5 Å, Ti at 2.2 Å", "on_the_relaxed_bare_face": "each element's outermost atom lies at a depth of 0.0 Å for Ti and 0.3 Å for Se", "note": "The lattice lengths are the unstrained crystal's, and the bare levels the strained film's.", "bare_work_function_eV": 3.66}, "fit": "2 cells of Ti₃Se₄(10-10) on 3 of CuAu₃(110), with [0001] along [1-11], in 67.8 Å² and 116 atoms; the film is strained by −0.6% and −2.9% in the plane and +1.1% along its normal", "values": {"work_of_separation_J_per_m2": 1.62, "shortest_distance_across_A": 2.57, "contact_potential_eV": -1.44}, "standard_errors": {"work_of_separation_J_per_m2": 0.02, "contact_potential_eV": 0.19, "shortest_distance_across_A": 0.1}, "definitions": {"work_of_separation_J_per_m2": "The energy to part the interface into two relaxed slabs, with the film still strained.", "shortest_distance_across_A": "The shortest distance between an atom of the substrate and one of the film.", "contact_potential_eV": "The film's work function less the substrate's, on the bare faces that join.", "standard_errors": "Rough allowances for tied endings, a field in a slab, charge in r²SCAN's bands or a semimetal's gap on the k-mesh. They aren't statistical, and leave out the method's own error."}, "search": ["the learned potential PET-MAD, with D3's dispersion, relaxed 120 placings of 9 pairs of endings, and has a work of separation of 1.70 J/m² for this one", "CuAu₃ ends, before relaxing and in one cell of its face, in Au₂, CuAu at 1.4 Å, Au₂ at 2.8 Å", "Ti₃Se₄ ends, before relaxing and in one cell of its face, in Ti, Se at 0.7 Å, Se at 1.5 Å, Ti at 2.2 Å"], "other_endings": ["in the same DFT with CuAu₃ ending in CuAu, Au₂ at 1.4 Å, CuAu at 2.8 Å, which ranks 0.04 J/m² behind: contact potential −1.07 eV and work of separation 1.58 J/m², with a bare work function of 4.72 eV for CuAu₃ and Se–Cu nearest across (its joined cell's furthest atom, of Au, moved 1.66 Å; less sure, for a rearranged joined cell)", "in the same DFT with CuAu₃ ending in Au, CuAu at 1.4 Å, Au₂ at 2.8 Å (the cut goes through a plane of Au₂, and leaves it partly filled, with Au), which ranks 0.11 J/m² behind: contact potential −1.22 eV and work of separation 1.63 J/m², with a bare work function of 4.88 eV for CuAu₃ and Ti–Au nearest across (its joined cell's furthest atom, of Au, moved 0.72 Å)", "another pair of endings ties with the first, in this ranking or in the potential's alone, so its values could have come first"], "bonding": "shortest distance across 2.57 Å (Ti–Au, the film's atom first); contacts within 1.17 times their covalent radii and 0.7 Å of both atoms' shortest: Ti–Au 8.8 per nm² at 2.57–2.87 Å, Se–Au 2.9 per nm² at 2.57–2.75 Å, Ti–Cu 1.5 per nm² at 3.10 Å", "structure": {"cell_A": [[3.999, 5.655, 0.0], [-7.998, 5.655, 0.0], [0.0, 0.0, 43.2]], "symbols": "Cu Au Au Au Cu Au Au Au Cu Au Au Au Cu Au Au Au Cu Au Au Au Cu Au Au Au Cu Au Au Au Cu Au Au Au Cu Au Au Au Cu Au Au Au Cu Au Au Au Cu Au Au Au Cu Au Au Au Cu Au Au Au Cu Au Au Au Se Se Se Ti Ti Ti Ti Se Se Se Ti Se Se Ti Se Se Se Ti Ti Ti Ti Se Se Se Ti Se Se Ti Se Se Se Ti Ti Ti Ti Se Se Se Ti Se Se Ti Se Se Se Ti Ti Ti Ti Se Se Se Ti Se Se Ti", "substrate_atoms": 60, "positions_from_the_learned_potential_A": [[-4.0, 8.48, 6.72], [-4.0, 5.65, 6.58], [-2.0, 9.87, 7.75], [-2.0, 7.09, 7.75], [-4.0, 5.66, 9.29], [-4.0, 8.48, 9.33], [-2.0, 7.06, 10.67], [-6.0, 4.25, 10.67], [-4.0, 8.48, 12.09], [-4.0, 5.66, 12.09], [-6.0, 4.24, 13.51], [-2.0, 7.07, 13.51], [-4.02, 5.66, 14.91], [-4.01, 8.47, 14.92], [-1.97, 7.05, 16.28], [-2.05, 9.93, 16.32], [-3.99, 8.54, 17.77], [-3.99, 5.74, 17.7], [-5.96, 4.21, 19.04], [-1.82, 7.08, 19.04], [0.0, 2.83, 6.72], [-4.0, 11.31, 6.58], [2.0, 4.22, 7.75], [-6.0, 7.09, 7.75], [3.99, 5.66, 9.29], [-0.0, 2.83, 9.33], [-6.0, 7.06, 10.67], [2.0, 4.25, 10.67], [0.0, 2.83, 12.09], [0.0, 0.0, 12.09], [2.0, 4.24, 13.51], [-6.0, 7.07, 13.51], [0.0, 0.02, 14.93], [0.01, 2.84, 14.93], [-6.05, 7.1, 16.38], [2.08, 4.28, 16.33], [-0.01, 2.78, 17.94], [-0.01, 0.12, 17.94], [2.04, 4.24, 19.19], [-5.9, 7.2, 19.21], [-4.0, 2.83, 6.72], [0.0, 5.65, 6.58], [-2.0, 4.22, 7.75], [-2.0, 1.44, 7.75], [-0.01, 5.66, 9.29], [-0.0, 8.48, 9.33], [2.0, 7.06, 10.67], [-2.0, 4.25, 10.67], [0.0, 8.48, 12.09], [0.0, 5.66, 12.09], [-2.0, 4.24, 13.51], [2.0, 7.07, 13.51], [0.02, 5.65, 14.92], [-4.0, 2.83, 14.9], [-2.0, 1.42, 16.38], [-2.01, 4.22, 16.31], [-0.02, 8.49, 17.66], [-0.02, 5.44, 17.76], [-2.2, 4.08, 19.16], [1.72, 7.04, 19.28], [1.52, 7.15, 36.62], [-3.97, 4.67, 36.58], [-6.86, 6.7, 36.18], [-2.39, 9.91, 35.82], [-0.8, 2.42, 35.04], [-0.04, 8.25, 34.96], [-6.36, 6.35, 33.65], [-1.85, 9.52, 33.45], [3.08, 6.04, 33.46], [-2.34, 3.51, 33.32], [-0.6, 2.28, 31.72], [-6.57, 6.5, 31.07], [1.59, 7.08, 30.17], [3.62, 5.65, 29.51], [-2.59, 10.04, 28.05], [0.01, 1.84, 27.75], [-3.03, 3.98, 27.56], [1.45, 7.17, 27.52], [-4.95, 5.34, 26.4], [-4.04, 11.07, 26.2], [-2.45, 3.56, 25.13], [2.05, 6.76, 25.05], [-1.0, 8.9, 24.87], [-6.4, 6.37, 24.56], [-4.6, 5.13, 23.14], [-2.58, 3.65, 22.51], [-2.29, 9.84, 21.57], [-0.18, 8.42, 20.76], [-0.48, 4.32, 36.62], [-1.97, 7.49, 36.58], [-4.86, 9.53, 36.18], [-4.39, 7.08, 35.82], [1.2, 5.25, 35.04], [-2.04, 5.42, 34.96], [-4.36, 9.18, 33.65], [-3.85, 6.69, 33.45], [1.08, 3.21, 33.46], [-0.34, 6.34, 33.32], [1.4, 5.11, 31.72], [-4.57, 9.33, 31.07], [-0.41, 4.26, 30.17], [1.62, 2.82, 29.51], [-4.59, 7.21, 28.05], [2.01, 4.67, 27.75], [-1.03, 6.81, 27.56], [-0.55, 4.35, 27.52], [-2.95, 8.17, 26.4], [-6.04, 8.24, 26.21], [-0.43, 6.41, 25.12], [0.03, 3.94, 25.04], [-2.98, 6.08, 24.89], [-4.4, 9.19, 24.55], [-2.63, 7.91, 23.11], [-0.51, 6.53, 22.43], [-4.5, 7.09, 21.56], [-2.47, 5.75, 21.16]], "relaxed_positions_A": [[-4.0, 8.48, 6.72], [-4.0, 5.65, 6.58], [-2.0, 9.87, 7.75], [-2.0, 7.09, 7.75], [-4.0, 5.66, 9.29], [-4.0, 8.48, 9.33], [-2.0, 7.06, 10.67], [-6.0, 4.25, 10.67], [-4.0, 8.48, 12.09], [-4.0, 5.66, 12.09], [-6.0, 4.24, 13.51], [-2.0, 7.07, 13.51], [-4.03, 5.65, 14.91], [-4.0, 8.46, 14.91], [-1.97, 7.05, 16.27], [-2.04, 9.93, 16.32], [-3.97, 8.53, 17.77], [-3.99, 5.75, 17.7], [-5.94, 4.25, 19.05], [-1.81, 7.1, 19.01], [0.0, 2.83, 6.72], [-4.0, 11.31, 6.58], [2.0, 4.22, 7.75], [-6.0, 7.09, 7.75], [3.99, 5.66, 9.29], [0.0, 2.83, 9.33], [-6.0, 7.06, 10.67], [2.0, 4.25, 10.67], [0.0, 2.83, 12.09], [0.0, 0.0, 12.09], [2.0, 4.24, 13.51], [-6.0, 7.07, 13.51], [-0.0, 0.03, 14.94], [0.0, 2.83, 14.93], [-6.05, 7.11, 16.38], [2.09, 4.27, 16.32], [-0.02, 2.77, 17.92], [-0.01, 0.1, 17.9], [2.05, 4.21, 19.15], [-5.92, 7.18, 19.21], [-4.0, 2.83, 6.72], [0.0, 5.65, 6.58], [-2.0, 4.22, 7.75], [-2.0, 1.44, 7.75], [-0.01, 5.66, 9.29], [0.0, 8.48, 9.33], [2.0, 7.06, 10.67], [-2.0, 4.25, 10.67], [0.0, 8.48, 12.09], [0.0, 5.66, 12.09], [-2.0, 4.24, 13.51], [2.0, 7.07, 13.51], [0.04, 5.65, 14.93], [-4.0, 2.83, 14.9], [-2.01, 1.42, 16.37], [-2.01, 4.22, 16.3], [-0.03, 8.51, 17.63], [-0.01, 5.44, 17.73], [-2.2, 4.08, 19.11], [1.71, 7.02, 19.23], [1.54, 7.14, 36.68], [-3.95, 4.66, 36.64], [-6.83, 6.7, 36.24], [-2.36, 9.9, 35.87], [-0.77, 2.42, 35.1], [-0.02, 8.24, 35.02], [-6.34, 6.35, 33.71], [-1.82, 9.52, 33.51], [3.1, 6.04, 33.51], [-2.32, 3.5, 33.37], [-0.57, 2.28, 31.78], [-6.54, 6.49, 31.12], [1.62, 7.08, 30.22], [3.65, 5.65, 29.57], [-2.56, 10.03, 28.1], [0.04, 1.84, 27.8], [-3.0, 3.98, 27.62], [1.47, 7.17, 27.57], [-4.92, 5.33, 26.44], [-4.04, 11.08, 26.28], [-2.48, 3.59, 25.15], [2.03, 6.78, 25.1], [-1.01, 8.92, 24.9], [-6.38, 6.38, 24.62], [-4.59, 5.13, 23.19], [-2.57, 3.68, 22.51], [-2.28, 9.85, 21.6], [-0.19, 8.43, 20.72], [-0.46, 4.31, 36.68], [-1.95, 7.49, 36.64], [-4.83, 9.53, 36.24], [-4.36, 7.08, 35.87], [1.23, 5.24, 35.1], [-2.02, 5.41, 35.02], [-4.34, 9.18, 33.71], [-3.82, 6.69, 33.51], [1.1, 3.21, 33.51], [-0.32, 6.33, 33.37], [1.43, 5.1, 31.78], [-4.54, 9.32, 31.12], [-0.38, 4.25, 30.22], [1.65, 2.82, 29.57], [-4.56, 7.2, 28.1], [2.04, 4.67, 27.8], [-1.0, 6.8, 27.62], [-0.53, 4.34, 27.57], [-2.92, 8.17, 26.44], [-6.04, 8.26, 26.28], [-0.45, 6.44, 25.13], [0.02, 3.96, 25.1], [-2.98, 6.1, 24.93], [-4.39, 9.19, 24.61], [-2.62, 7.92, 23.16], [-0.53, 6.54, 22.44], [-4.43, 7.06, 21.52], [-2.44, 5.73, 21.09]], "largest_force_eV_per_A": 0.035}, "run_times": ["structure search with the learned potential PET-MAD and D3 (116 atoms): 314 s on 16 vCPUs (AMD EPYC).", "r²SCAN+rVV10 relaxation of a slab in our DFT code, 7 runs (56 to 116 atoms): 67 to 719 s each on 16 vCPUs (AMD EPYC, Intel Xeon).", "r²SCAN+rVV10 single point of a slab in our DFT code, 7 runs (56 to 116 atoms): 122 to 746 s each on 16 vCPUs (Intel Xeon)."]}